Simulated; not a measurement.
{"formula": "C6H14CuO8", "space_group": "P2_1/c", "property": "orbital make-up of the electronic states", "method": {"name": "r²SCAN+rVV10, with Löwdin's projections of the states", "program": "our DFT code", "known_error": "In our tests on 61 crystals, our DFT code and VASP agreed within 0.05 eV on a centre and 1 point on a share nine times in ten, but another choice of orbitals often changes a share by 10 to 60% of itself, and typically moves a centre by 0.1 eV, or by 0.3 for an early metal's d and 0.7 for a metal's p."}, "notes": ["Our DFT code projects the states on free atoms' orbitals, made orthogonal by Löwdin's method, and our own script averages over energy, so counts and shares are approximate.", "A shell's centre is the mean energy of the middle 80% of its filled states, over all its element's atoms, and its marks are the means around their 10% and 90% points. Its count includes its share of the bonds, so a formally empty shell has one too.", "Energies are from the valence-band top, and states are counted down to −12 eV. A shell may have gaps between its marks, so its centre is a mean and needn't be a level. Weight in a distant band can pull a mark far out, and the centre too.", "The shares of the highest filled and the lowest empty state are means over any states that are degenerate with them. Those within 0.3 eV can differ, since a flatter band nearby can outweigh that state.", "The rest of the states lies in shells that aren't named, such as most elements' outer s, or in no orbital, as between the atoms. Most metals' empty p shells aren't projected on, so their neighbours' counts and shares take in part of that weight.", "The remaining notes are on the crystal's structure and ground state.", "r²SCAN binds monovalent Cu in oxides too weakly against divalent Cu and the metal, by about 0.1 eV for each Cu atom in our test against measurement. So it makes Cu₂O unstable against CuO and Cu, though the real one is stable.", "Without a U, the gap in r²SCAN+rVV10 of a compound with moments on an open d shell can be several times too narrow.", "r²SCAN+rVV10 can choose the wrong magnetic order, or give one to a crystal that really has none."], "caution": "Some of these results are doubtful; see the notes after them.", "values": {"filled_shells": {"Cu 3d": {"electrons_per_atom": 9.2, "centre_eV": -1.99, "lower_mark_eV": -4.7, "upper_mark_eV": -0.5}, "H 1s": {"electrons_per_atom": 0.6, "centre_eV": -6.06, "lower_mark_eV": -10.1, "upper_mark_eV": -2.2}, "C 2p": {"electrons_per_atom": 2.5, "centre_eV": -6.05, "lower_mark_eV": -8.5, "upper_mark_eV": -2.9}, "O 2p": {"electrons_per_atom": 4.7, "centre_eV": -4.44, "lower_mark_eV": -8.4, "upper_mark_eV": -1.4}}, "shares_within_0.3_eV_of_the_valence_band_top_percent": {"Cu 3d": 72, "O 2p": 18, "C 2p": 2, "H 1s": 2, "the rest": 6}, "shares_within_0.3_eV_of_the_conduction_band_bottom_percent": {"Cu 3d": 68, "O 2p": 26, "C 2p": 1, "the rest": 5}, "shares_of_the_highest_filled_state_percent": {"Cu 3d": 71, "O 2p": 18, "C 2p": 3, "H 1s": 2, "the rest": 6}, "shares_of_the_lowest_empty_state_percent": {"Cu 3d": 70, "O 2p": 22, "C 2p": 1, "H 1s": 1, "the rest": 6}, "other_spins_edge_below_the_valence_band_top_eV": 0.59, "other_spins_edge_above_the_conduction_band_bottom_eV": 2.97, "top_and_bottom_have_opposite_spins": false}, "structure": {"cell": {"a": 6.817, "b": 9.534, "c": 9.388, "beta": 130.49}, "sites": [["Cu", "2a", 0, 0, 0], ["H", "4e", 0.0642, 0.1019, 0.4329], ["H", "4e", 0.1357, 0.2103, 0.728], ["H", "4e", 0.2549, 0.5549, 0.0331], ["H", "4e", 0.301, 0.0505, 0.7777], ["H", "4e", 0.2861, 0.7176, 0.699], ["H", "4e", 0.3006, 0.6945, 0.5351], ["H", "4e", 0.3342, 0.0779, 0.4449], ["C", "4e", 0.1764, 0.0252, 0.4249], ["C", "4e", 0.1943, 0.1118, 0.8066], ["C", "4e", 0.3743, 0.1446, 0.0141], ["O", "4e", 0.0211, 0.5366, 0.7439], ["O", "4e", 0.1943, 0.6814, 0.5712], ["O", "4e", 0.314, 0.1084, 0.111], ["O", "4e", 0.4198, 0.7078, 0.4182]], "relaxed_in": "r²SCAN+rVV10", "starting_structure": "a measured one from the Crystallography Open Database"}, "ground_state": {"method": "r²SCAN+rVV10", "program": "our DFT code", "energy_above_hull_meV_per_atom": 179, "magnetic_order": "ferromagnetic", "kind_of_order_is_decided_in_this_method": false}, "notes_on_the_results": {"notes": ["What a shell has below the lowest energy that is counted, as in the 2s bands of N, O and F, is left out, so its count can be short. That limit may run through a band here, so the marks and centres of H 1s may depend on it.", "The remaining notes are on the crystal's structure and ground state.", "Its volume ends 8% smaller than in the measured structure from which it began. The calculation leaves out thermal and zero-point expansion.", "The magnetic order is undecided, since the lowest states are too close to rank with confidence.", "The gap depends on the order: in r²SCAN+rVV10 and on the same k-points, another state, with opposed spins and no net moment, has a gap that is 0.12 eV wider."]}, "run_times": {"this_property": ["Our DFT code, r²SCAN+rVV10 single point with density of states (58 atoms, 48 k-points, 384-point k-mesh for the density of states, spin-polarised): 3.6 min on 16 vCPUs (Intel Xeon)."]}}